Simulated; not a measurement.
{"material": "amorphous SiO₂/largely crystalline HfO₂ with an oxide layer of 75% Ca and 25% Sc", "family": "dipole layers between amorphous silica and largely crystalline hafnia", "design": {"dopant": "Ca", "codopant": "Sc", "share": 25}, "added_cations_1e14_per_cm2": {"Ca": 5.44, "Sc": 1.81}, "method": "Learned potentials made this structure. NEP89 quenched the two films, and PET-MAD relaxed them, and then, with every mass set to 25 u, melted the middle of the stack at 5000 K, held it at 3200 K for 4.5 ps, cooled it to 1400 K in 9 ps and then to 100 K, and relaxed it. r²SCAN at 500 eV (PAW, Γ point, dipole correction) then relaxed it for up to 12 steps, towards 0.12 eV/Å. Atoms tagged 0 stayed where the potentials put them, and those tagged 2 moved as one body. The undoped stacks' and crystalline oxides' values were calculated beforehand in the DFT code, with the same PAW files. A threshold shift is the vacuum step of a blank, which is the same stack with a layer of HfO₂, less this stack's.", "check_against_measurements": "This method missed its check: for six elements, differences between mean shifts were 0.32 V off, where 0.25 was allowed and predicting no change gives 0.44. That supports a large change's direction, and not its size. The other quantities are unchecked. No measured shift was compared for Ca. Measured with Sc alone, in other stacks: −0.05 V for a whole film of its oxide, with fixed charge taken out (Adachi et al., ECS Transactions 11(4), 157, 2007).", "limits": "There is no silicon channel, gate metal or fixed charge, and the layer was put at the interface by hand. The potentials have no explicit long-range electrostatics. PET-MAD's energies favour large dipoles more than r²SCAN's do, so it probably exaggerates differences between layers. The slab's free faces can set its gap. The melt's height is fixed by an assumed volume for each oxide, which the added thickness mostly repeats.", "note": "This is one small glass. Its step scatters from glass to glass by 0.6 to 1.2 V, depending on the layer, so only the mean of many is a prediction. A state's shares are as the DFT code divides it among the atoms, and another division would give other shares.", "zero_of_the_shifts": "The blank only adds HfO₂ to HfO₂, which should shift nothing, yet its vacuum step lies 0.26 ± 0.05 V from that of the stack with no layer, for an unknown cause. So the zero of these shifts is unsure by about that much, and those from the blank were mostly more negative than the measured ones.", "threshold_shift_of_all_cells_V": {"mean": -0.64, "standard_error": 0.078, "cells": 128, "mean_from_the_stack_with_no_layer": -0.376}, "r2SCAN": {"vacuum_step_hafnia_less_silica_eV": -1.323, "slab_gap_eV": 4.022, "highest_filled_state_shares": {"Si": 0.05, "O": 0.94, "Hf": 0.0, "Ca": 0.01, "Sc": 0.0}, "lowest_empty_state_shares": {"Si": 0.0, "O": 0.4, "Hf": 0.59, "Ca": 0.0, "Sc": 0.0}, "threshold_shift_V": -0.589, "largest_force_left_eV_per_angstrom": 0.103, "dopants": {"Ca": {"effective_coordination_number": 5.04, "oxygen_bond_angstrom": 2.345, "share_of_its_oxygens_on_Si": 0.41, "share_of_its_oxygens_on_Hf": 0.69}, "Sc": {"effective_coordination_number": 5.27, "oxygen_bond_angstrom": 2.091, "share_of_its_oxygens_on_Si": 0.1, "share_of_its_oxygens_on_Hf": 0.9}}, "Si_O_Si_bridges": 43, "oxygens_on_one_Si": 11, "O_O_bonds": 0}, "structure_from_the_learned_potentials": {"cell_angstrom": [10.5, 10.5, 29.0], "elements": "Si Si O O O O Si Si O Si Si Si O O Si O O O O O Si Si Si O Si Si O O Si Si O Si O O O O O Si Si O O O O O O O O O O O Si O Si O O O Si O O O Si O O O O O O O O Si Si O O O O O O O O Hf Hf O Hf Hf O O Hf O O Hf Hf O O O Hf O O O O O O O Hf O O Hf Hf Hf Hf O O Hf Hf O O O Hf Hf O O O O O O Hf O O Hf Hf O O O O Hf O O Hf O O O Hf O Hf O O O Ca Ca O Ca Ca Ca Sc Sc O O O O O Ca O", "tags": "01010001011101111101010101100000111011110001101110110101101000011001101012222211222222211221121212121111111222211221222111212212121221111122111111111111111111111", "positions_angstrom": [[0.085, 1.847, 6.481], [1.085, 8.247, 9.551], [5.733, 1.923, 9.143], [4.748, 1.56, 12.17], [9.48, 2.924, 5.85], [9.494, 8.159, 6.421], [8.336, 3.964, 6.476], [0.945, 10.422, 11.945], [6.788, 7.422, 6.191], [4.476, 3.093, 11.792], [6.933, 1.339, 10.042], [2.95, 8.982, 13.703], [6.843, 3.628, 5.902], [3.072, 6.089, 11.819], [4.21, 7.258, 11.563], [3.168, 3.545, 12.66], [5.537, 6.699, 12.324], [8.803, 7.854, 13.323], [8.656, 5.58, 6.372], [7.504, 10.077, 12.846], [0.212, 9.227, 6.772], [0.121, 3.063, 11.671], [4.4, 2.756, 8.748], [7.499, 5.57, 13.854], [8.275, 7.118, 6.853], [8.762, 7.216, 9.963], [1.355, 9.37, 10.763], [4.267, 8.167, 5.41], [3.259, 9.254, 6.16], [3.869, 7.798, 8.528], [1.657, 8.867, 6.048], [5.261, 3.991, 6.163], [6.298, 0.026, 10.781], [8.283, 5.988, 10.801], [1.559, 5.07, 14.005], [4.216, 2.88, 5.538], [3.758, 8.582, 12.349], [6.403, 0.833, 12.308], [5.188, 8.979, 15.889], [4.025, 3.374, 10.235], [1.594, 2.156, 5.932], [10.28, 0.24, 6.285], [2.362, 7.375, 8.956], [4.576, 7.657, 10.018], [9.985, 10.044, 12.53], [8.092, 7.309, 8.473], [8.345, 1.415, 9.261], [1.947, 7.938, 14.277], [7.189, 2.094, 11.498], [3.715, 9.208, 7.73], [5.973, 5.573, 13.368], [8.513, 8.651, 10.747], [5.203, 6.975, 6.089], [5.62, 4.041, 12.666], [8.313, 3.641, 8.057], [4.225, 2.42, 15.234], [8.64, 9.081, 12.287], [0.012, 2.103, 8.082], [10.446, 7.177, 9.955], [4.516, 6.73, 7.528], [3.172, 1.799, 6.209], [5.078, 5.465, 5.463], [3.427, 1.845, 7.82], [1.087, 4.387, 11.538], [9.787, 3.32, 10.33], [3.462, 0.288, 5.652], [4.916, 3.97, 7.775], [2.085, 10.338, 13.14], [6.449, 1.309, 13.913], [9.313, 2.744, 8.951], [2.233, 4.91, 12.58], [0.502, 9.185, 8.39], [0.387, 2.098, 15.244], [4.324, 4.304, 21.778], [1.847, 2.548, 23.535], [4.656, 6.053, 23.589], [9.906, 2.546, 23.59], [1.847, 6.051, 23.536], [5.535, 9.06, 19.527], [8.273, 7.318, 15.278], [3.213, 9.55, 22.062], [7.096, 9.552, 23.534], [5.801, 7.799, 23.164], [0.55, 4.296, 23.165], [4.324, 0.801, 21.779], [1.796, 7.801, 21.577], [0.549, 7.797, 23.164], [0.448, 9.536, 19.138], [6.105, 3.666, 16.682], [0.552, 0.796, 23.165], [8.464, 9.549, 22.062], [0.213, 1.818, 19.042], [5.629, 6.489, 18.97], [9.576, 0.798, 21.778], [2.41, 4.435, 19.238], [7.046, 7.797, 21.577], [2.26, 1.006, 17.562], [1.847, 9.549, 23.535], [9.804, 7.416, 18.265], [7.098, 6.052, 23.537], [5.427, 10.256, 16.905], [2.964, 9.384, 19.889], [7.769, 2.711, 17.431], [7.474, 6.097, 16.925], [7.939, 3.886, 18.962], [1.014, 7.508, 19.455], [0.748, 2.37, 17.202], [3.213, 6.053, 22.063], [5.799, 0.799, 23.165], [4.655, 9.55, 23.589], [7.094, 2.549, 23.534], [4.003, 7.852, 18.896], [9.34, 9.353, 17.85], [9.907, 6.047, 23.587], [1.796, 4.3, 21.579], [2.187, 7.56, 17.91], [8.463, 2.547, 22.063], [8.464, 6.048, 22.062], [4.653, 2.553, 23.591], [7.436, 8.667, 17.707], [3.014, 2.564, 19.871], [9.73, 3.364, 12.971], [9.574, 4.295, 21.779], [9.627, 3.678, 17.086], [3.213, 2.552, 22.062], [7.046, 0.799, 21.578], [9.38, 8.959, 15.877], [5.798, 4.301, 23.166], [5.936, 3.063, 14.683], [7.044, 4.301, 21.579], [8.332, 6.158, 20.017], [1.796, 0.802, 21.578], [9.574, 7.798, 21.775], [7.201, 7.669, 19.468], [7.986, 2.736, 15.321], [1.905, 3.899, 17.372], [6.587, 10.458, 18.58], [8.342, 0.719, 17.453], [4.325, 7.802, 21.776], [9.906, 9.547, 23.589], [1.729, 0.605, 19.455], [3.048, 6.292, 19.968], [5.535, 5.679, 16.897], [8.21, 9.543, 19.834], [4.631, 7.696, 16.853], [4.041, 9.493, 14.823], [4.181, 2.26, 17.427], [8.55, 0.518, 14.73], [5.172, 5.355, 14.813], [5.85, 4.054, 19.735], [9.471, 5.767, 12.547], [2.439, 1.896, 14.115], [9.675, 3.819, 14.948], [9.227, 5.344, 18.372], [9.732, 5.878, 15.291], [4.208, 4.602, 18.157], [6.148, 1.892, 18.657], [0.888, 1.582, 11.704], [0.614, 5.473, 19.263], [1.401, 6.53, 15.755], [6.47, 8.333, 15.146]]}, "structure_after_r2SCAN": {"cell_angstrom": [10.5, 10.5, 29.0], "elements": "Si Si O O O O Si Si O Si Si Si O O Si O O O O O Si Si Si O Si Si O O Si Si O Si O O O O O Si Si O O O O O O O O O O O Si O Si O O O Si O O O Si O O O O O O O O Si Si O O O O O O O O Hf Hf O Hf Hf O O Hf O O Hf Hf O O O Hf O O O O O O O Hf O O Hf Hf Hf Hf O O Hf Hf O O O Hf Hf O O O O O O Hf O O Hf Hf O O O O Hf O O Hf O O O Hf O Hf O O O Ca Ca O Ca Ca Ca Sc Sc O O O O O Ca O", "tags": "01010001011101111101010101100000111011110001101110110101101000011001101012222211222222211221121212121111111222211221222111212212121221111122111111111111111111111", "positions_angstrom": [[0.085, 1.847, 6.481], [1.085, 8.237, 9.538], [5.733, 1.923, 9.143], [4.774, 1.554, 12.102], [9.48, 2.924, 5.85], [9.494, 8.159, 6.421], [8.336, 3.964, 6.476], [0.959, 10.44, 11.872], [6.788, 7.422, 6.191], [4.513, 3.083, 11.73], [6.941, 1.315, 10.029], [2.923, 8.961, 13.568], [6.843, 3.628, 5.902], [3.171, 6.077, 11.733], [4.301, 7.251, 11.507], [3.251, 3.557, 12.652], [5.636, 6.684, 12.242], [8.877, 7.849, 13.257], [8.656, 5.58, 6.372], [7.514, 10.033, 12.806], [0.212, 9.227, 6.772], [0.195, 3.091, 11.593], [4.4, 2.756, 8.748], [7.624, 5.529, 13.748], [8.275, 7.118, 6.853], [8.762, 7.21, 9.952], [1.374, 9.357, 10.733], [4.267, 8.167, 5.41], [3.259, 9.254, 6.16], [3.869, 7.798, 8.528], [1.657, 8.867, 6.048], [5.261, 3.991, 6.163], [6.291, -0.008, 10.736], [8.298, 5.986, 10.802], [1.598, 5.106, 13.88], [4.216, 2.88, 5.538], [3.814, 8.574, 12.266], [6.406, 0.77, 12.272], [5.153, 8.87, 15.736], [3.993, 3.381, 10.208], [1.594, 2.156, 5.932], [10.28, 0.24, 6.285], [2.362, 7.375, 8.956], [4.632, 7.668, 9.97], [9.993, 10.091, 12.456], [8.092, 7.309, 8.473], [8.354, 1.412, 9.25], [1.846, 7.931, 14.033], [7.248, 2.018, 11.502], [3.715, 9.208, 7.73], [6.108, 5.522, 13.231], [8.536, 8.66, 10.702], [5.203, 6.975, 6.089], [5.71, 4.011, 12.521], [8.313, 3.641, 8.057], [4.125, 2.354, 15.115], [8.676, 9.084, 12.239], [0.012, 2.103, 8.082], [10.454, 7.16, 9.963], [4.516, 6.73, 7.528], [3.172, 1.799, 6.209], [5.078, 5.465, 5.463], [3.427, 1.845, 7.82], [1.214, 4.364, 11.416], [9.808, 3.363, 10.297], [3.462, 0.288, 5.652], [4.916, 3.97, 7.775], [2.109, 10.353, 13.051], [6.385, 1.206, 13.886], [9.313, 2.744, 8.951], [2.32, 4.914, 12.485], [0.502, 9.185, 8.39], [0.19, 1.993, 15.083], [4.246, 4.23, 21.564], [1.77, 2.475, 23.321], [4.578, 5.98, 23.375], [9.828, 2.473, 23.376], [1.77, 5.978, 23.322], [5.496, 8.961, 19.326], [8.295, 7.342, 15.2], [3.136, 9.477, 21.848], [7.018, 9.479, 23.32], [5.724, 7.726, 22.95], [0.472, 4.222, 22.951], [4.246, 0.728, 21.564], [1.718, 7.728, 21.363], [0.471, 7.724, 22.95], [0.402, 9.45, 19.02], [5.999, 3.602, 16.559], [0.474, 0.723, 22.951], [8.386, 9.476, 21.848], [0.097, 1.655, 18.832], [5.581, 6.4, 18.796], [9.498, 0.724, 21.563], [2.331, 4.363, 19.017], [6.969, 7.724, 21.363], [2.158, 0.914, 17.344], [1.77, 9.475, 23.321], [9.709, 7.393, 18.115], [7.02, 5.979, 23.323], [5.374, 10.139, 16.751], [2.921, 9.321, 19.686], [7.678, 2.646, 17.282], [7.448, 6.028, 16.826], [7.897, 3.799, 18.809], [0.952, 7.442, 19.269], [0.625, 2.258, 17.016], [3.135, 5.979, 21.849], [5.721, 0.726, 22.951], [4.578, 9.476, 23.375], [7.016, 2.475, 23.32], [3.952, 7.769, 18.722], [9.316, 9.361, 17.723], [9.829, 5.974, 23.373], [1.718, 4.226, 21.365], [2.13, 7.539, 17.724], [8.385, 2.473, 21.849], [8.386, 5.974, 21.848], [4.576, 2.48, 23.376], [7.42, 8.622, 17.494], [2.927, 2.476, 19.647], [9.834, 3.437, 12.895], [9.496, 4.222, 21.564], [9.55, 3.614, 16.928], [3.136, 2.479, 21.848], [6.968, 0.726, 21.364], [9.386, 8.991, 15.746], [5.721, 4.228, 22.952], [5.831, 2.992, 14.56], [6.966, 4.228, 21.365], [8.277, 6.067, 19.818], [1.718, 0.729, 21.364], [9.497, 7.725, 21.561], [7.174, 7.583, 19.232], [7.879, 2.751, 15.174], [1.831, 3.75, 17.178], [6.524, 10.386, 18.4], [8.276, 0.681, 17.273], [4.247, 7.728, 21.562], [9.828, 9.474, 23.375], [1.677, 0.526, 19.251], [2.966, 6.228, 19.763], [5.506, 5.621, 16.735], [8.148, 9.484, 19.635], [4.571, 7.585, 16.674], [3.986, 9.398, 14.724], [4.062, 2.213, 17.294], [8.634, 0.578, 14.609], [5.252, 5.284, 14.645], [5.791, 4.008, 19.527], [9.646, 5.83, 12.439], [2.311, 1.929, 14.024], [9.517, 3.869, 14.84], [9.169, 5.294, 18.151], [9.751, 5.895, 15.28], [4.097, 4.58, 17.957], [6.067, 1.821, 18.484], [0.932, 1.598, 11.626], [0.56, 5.413, 19.004], [1.417, 6.564, 15.61], [6.424, 8.201, 14.993]]}, "run_times": ["melt and quench of 2 cells with the learned potential PET-MAD, 64 runs (161 atoms): 2,062 to 7,058 s each on 4 vCPUs (AMD EPYC, Intel Xeon).", "r²SCAN relaxation, 128 runs (161 atoms): 92 to 856 s each on 16 vCPUs (AMD EPYC, Intel Xeon).", "HSE06 single point, 4 runs (161 atoms): 427 to 442 s each on 16 vCPUs (AMD EPYC)."]}